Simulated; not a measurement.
{"material": "amorphous SiO₂/largely crystalline HfO₂ with an oxide layer of 75% Te and 25% Sr", "family": "dipole layers between amorphous silica and largely crystalline hafnia", "design": {"dopant": "Sr", "codopant": "Te", "share": 75}, "added_cations_1e14_per_cm2": {"Sr": 1.81, "Te": 5.44}, "method": "Learned potentials made this structure. NEP89 quenched the two films, and PET-MAD relaxed them, and then, with every mass set to 25 u, melted the middle of the stack at 5000 K, held it at 3200 K for 4.5 ps, cooled it to 1400 K in 9 ps and then to 100 K, and relaxed it. r²SCAN at 500 eV (PAW, Γ point, dipole correction) then relaxed it for up to 12 steps, towards 0.12 eV/Å. Atoms tagged 0 stayed where the potentials put them, and those tagged 2 moved as one body. The undoped stacks' and crystalline oxides' values were calculated beforehand in the DFT code, with the same PAW files. A threshold shift is the vacuum step of a blank, which is the same stack with a layer of HfO₂, less this stack's.", "check_against_measurements": "This method missed its check: for six elements, differences between mean shifts were 0.32 V off, where 0.25 was allowed and predicting no change gives 0.44. That supports a large change's direction, and not its size. The other quantities are unchecked. Measured with Sr alone, in other stacks: the most negative of five caps of unknown dose (Kirsch et al., Applied Physics Letters, 2008), whose shifts were 0.25 to 0.6 V in size (Sivasubramani et al., VLSI Symposium 2007). No measured shift was compared for Te.", "limits": "There is no silicon channel, gate metal or fixed charge, and the layer was put at the interface by hand. The potentials have no explicit long-range electrostatics. PET-MAD's energies favour large dipoles more than r²SCAN's do, so it probably exaggerates differences between layers. The slab's free faces can set its gap. The melt's height is fixed by an assumed volume for each oxide, which the added thickness mostly repeats.", "note": "This is one small glass. Its step scatters from glass to glass by 0.6 to 1.2 V, depending on the layer, so only the mean of many is a prediction. A state's shares are as the DFT code divides it among the atoms, and another division would give other shares.", "zero_of_the_shifts": "The blank only adds HfO₂ to HfO₂, which should shift nothing, yet its vacuum step lies 0.26 ± 0.05 V from that of the stack with no layer, for an unknown cause. So the zero of these shifts is unsure by about that much, and those from the blank were mostly more negative than the measured ones.", "threshold_shift_of_all_cells_V": {"mean": -0.873, "standard_error": 0.079, "cells": 127, "mean_from_the_stack_with_no_layer": -0.61}, "r2SCAN": {"vacuum_step_hafnia_less_silica_eV": -0.283, "slab_gap_eV": 3.25, "highest_filled_state_shares": {"O": 0.94, "Si": 0.0, "Hf": 0.04, "Te": 0.01, "Sr": 0.0}, "lowest_empty_state_shares": {"O": 0.43, "Si": 0.01, "Hf": 0.03, "Te": 0.53, "Sr": 0.0}, "threshold_shift_V": -1.083, "largest_force_left_eV_per_angstrom": 0.102, "dopants": {"Sr": {"effective_coordination_number": 5.92, "oxygen_bond_angstrom": 2.594, "share_of_its_oxygens_on_Si": 0.42, "share_of_its_oxygens_on_Hf": 0.33}, "Te": {"effective_coordination_number": 3.15, "oxygen_bond_angstrom": 1.91, "share_of_its_oxygens_on_Si": 0.37, "share_of_its_oxygens_on_Hf": 0.32}}, "Si_O_Si_bridges": 44, "oxygens_on_one_Si": 8, "O_O_bonds": 0}, "structure_from_the_learned_potentials": {"cell_angstrom": [10.5, 10.5, 30.0], "elements": "O O O O O Si Si O Si Si Si Si O O O O O O Si O O O Si O Si Si O Si Si O O O O O O Si O O O O Si O O O O Si Si Si O O O Si Si Si O O O O O O O Si O O O Si O O Si Si O O Hf O O O Hf Hf O O O O Hf O O Hf O O Hf O Hf O O O Hf O O O O O Hf Hf O O O O O O O Hf O O O O O O O Hf Hf Hf Hf O O O O O Hf O O Hf Hf O O Hf Hf O O Hf Hf O Hf Hf O O O O Te O O O O Sr Te O O O Sr Te Te O O O O Te Te O", "tags": "0001110111010010110000111011001110100011000101001010110000100111100011111221121121211121112222111222211222222112111211222111222222121121121112211111111111111111111111", "positions_angstrom": [[0.65, 7.372, 8.802], [7.923, 1.244, 9.03], [8.606, 9.774, 6.017], [7.057, 9.887, 12.106], [2.755, 9.814, 11.07], [7.991, 6.57, 10.125], [7.054, 9.508, 6.46], [6.966, 6.684, 11.348], [8.24, 2.799, 9.408], [6.797, 6.026, 12.855], [3.577, 5.791, 7.392], [5.534, 9.975, 11.443], [9.646, 9.429, 8.325], [1.666, 3.479, 5.465], [8.968, 7.862, 10.342], [0.365, 2.667, 7.563], [0.974, 4.957, 10.379], [2.561, 7.182, 10.765], [6.63, 6.561, 7.195], [2.725, 1.775, 7.087], [2.504, 6.864, 6.793], [7.392, 6.573, 8.64], [6.547, 0.425, 13.36], [0.446, 8.229, 14.298], [10.487, 3.88, 14.016], [6.426, 0.661, 8.768], [5.56, 0.361, 10.098], [10.094, 4.348, 10.906], [10.016, 9.482, 6.757], [9.395, 3.806, 5.693], [9.665, 2.947, 10.189], [8.928, 5.305, 10.333], [7.131, 1.893, 12.998], [0.58, 0.2, 6.574], [1.2, 2.798, 13.813], [1.262, 1.297, 7.577], [8.175, 3.65, 8.006], [7.003, 2.709, 5.766], [7.071, 3.136, 10.52], [7.364, 4.491, 12.773], [0.353, 3.848, 6.417], [1.536, 0.612, 9.005], [5.041, 6.431, 7.484], [5.103, 3.326, 12.27], [3.737, 4.37, 6.647], [3.256, 8.362, 11.594], [5.783, 1.675, 6.076], [3.136, 2.977, 6.081], [10.101, 4.365, 12.518], [4.432, 2.27, 5.348], [9.766, 0.458, 13.277], [7.929, 3.869, 6.419], [2.442, 5.601, 10.381], [1.451, 0.131, 10.541], [6.676, 9.743, 8.033], [6.801, 7.912, 6.29], [5.627, 1.62, 7.71], [6.175, 0.134, 5.634], [5.179, 5.894, 13.036], [0.434, 5.36, 7.033], [0.163, 8.031, 6.34], [10.193, 8.497, 9.499], [0.326, 9.434, 10.651], [7.59, 6.848, 13.952], [4.851, 8.519, 11.304], [0.928, 6.899, 7.246], [2.892, 5.455, 8.824], [7.207, 5.324, 6.308], [6.704, 3.181, 12.106], [4.236, 4.589, 12.811], [3.193, 4.856, 11.608], [5.95, 4.423, 16.078], [10.272, 2.662, 19.318], [1.528, 0.23, 22.639], [10.272, 8.335, 24.649], [6.783, 6.643, 20.969], [6.789, 7.919, 19.24], [3.275, 1.646, 23.122], [3.626, 4.209, 14.285], [10.327, 1.372, 20.997], [6.776, 0.276, 24.593], [3.223, 6.671, 20.976], [10.273, 6.895, 23.125], [0.576, 0.852, 15.572], [4.922, 1.444, 19.049], [8.465, 5.224, 20.47], [5.024, 8.009, 22.835], [5.147, 3.877, 18.989], [1.543, 0.018, 20.483], [6.784, 4.076, 20.852], [5.024, 9.483, 24.224], [8.535, 5.481, 22.639], [3.274, 0.277, 24.595], [8.521, 8.007, 22.837], [3.272, 2.731, 19.18], [1.548, 8.985, 18.91], [8.624, 9.033, 18.961], [6.77, 8.335, 24.652], [5.024, 2.761, 22.832], [6.776, 5.526, 24.594], [5.024, 4.232, 24.222], [1.535, 5.224, 20.491], [9.233, 3.068, 14.706], [10.277, 5.526, 24.599], [3.274, 5.528, 24.597], [3.275, 8.337, 24.649], [8.535, 0.229, 22.639], [1.527, 5.48, 22.64], [10.276, 0.275, 24.597], [10.279, 7.9, 19.192], [10.32, 6.663, 20.804], [8.525, 2.758, 22.837], [3.286, 4.138, 20.688], [10.332, 9.356, 20.715], [1.465, 3.896, 18.95], [1.524, 8.008, 22.838], [1.802, 6.469, 18.809], [3.306, 7.903, 19.354], [3.273, 6.897, 23.124], [6.772, 6.896, 23.125], [1.525, 9.482, 24.224], [4.937, 9.239, 18.698], [8.414, 3.844, 18.939], [1.549, 1.396, 19.032], [5.029, 0.234, 22.639], [10.276, 3.085, 24.646], [8.525, 9.481, 24.224], [6.773, 3.087, 24.648], [1.527, 2.758, 22.835], [1.527, 4.231, 24.224], [8.582, 10.453, 20.501], [3.277, 3.086, 24.648], [6.73, 9.392, 20.626], [5.07, 5.239, 20.497], [6.774, 1.648, 23.123], [8.318, 6.544, 18.911], [10.24, 4.142, 20.753], [8.528, 4.232, 24.223], [4.989, 0.077, 20.489], [6.741, 1.386, 20.975], [6.768, 2.621, 19.362], [10.276, 1.645, 23.122], [5.026, 5.482, 22.638], [3.264, 1.408, 20.976], [4.987, 0.314, 12.766], [6.8, 0.694, 17.393], [1.214, 5.578, 16.796], [8.598, 1.376, 19.118], [3.322, 9.36, 20.735], [0.345, 5.136, 14.972], [3.022, 8.091, 13.194], [9.002, 8.635, 12.929], [9.413, 1.649, 16.035], [6.854, 10.318, 14.786], [10.296, 6.746, 17.154], [3.373, 3.227, 17.028], [7.844, 6.012, 16.343], [5.79, 9.848, 16.702], [1.036, 0.899, 13.53], [2.451, 6.911, 15.944], [1.191, 1.344, 11.545], [5.025, 6.711, 19.059], [6.784, 8.254, 17.055], [2.139, 8.487, 14.869], [4.648, 3.192, 15.665], [10.211, 2.835, 17.21]]}, "structure_after_r2SCAN": {"cell_angstrom": [10.5, 10.5, 30.0], "elements": "O O O O O Si Si O Si Si Si Si O O O O O O Si O O O Si O Si Si O Si Si O O O O O O Si O O O O Si O O O O Si Si Si O O O Si Si Si O O O O O O O Si O O O Si O O Si Si O O Hf O O O Hf Hf O O O O Hf O O Hf O O Hf O Hf O O O Hf O O O O O Hf Hf O O O O O O O Hf O O O O O O O Hf Hf Hf Hf O O O O O Hf O O Hf Hf O O Hf Hf O O Hf Hf O Hf Hf O O O O Te O O O O Sr Te O O O Sr Te Te O O O O Te Te O", "tags": "0001110111010010110000111011001110100011000101001010110000100111100011111221121121211121112222111222211222222112111211222111222222121121121112211111111111111111111111", "positions_angstrom": [[0.65, 7.372, 8.802], [7.923, 1.244, 9.03], [8.606, 9.774, 6.017], [7.128, 9.88, 11.802], [2.807, 9.828, 11.012], [8.01, 6.586, 10.112], [7.054, 9.508, 6.46], [6.986, 6.698, 11.327], [8.23, 2.797, 9.392], [6.774, 6.002, 12.804], [3.577, 5.791, 7.392], [5.543, 9.919, 11.307], [9.646, 9.429, 8.325], [1.666, 3.479, 5.465], [8.998, 7.856, 10.346], [0.365, 2.667, 7.563], [0.956, 4.946, 10.274], [2.523, 7.177, 10.752], [6.63, 6.561, 7.195], [2.725, 1.775, 7.087], [2.504, 6.864, 6.793], [7.392, 6.573, 8.64], [6.696, 0.356, 13.116], [0.57, 8.461, 14.093], [10.409, 4.022, 13.927], [6.426, 0.661, 8.768], [5.471, 0.393, 10.029], [10.081, 4.363, 10.822], [10.016, 9.482, 6.757], [9.395, 3.806, 5.693], [9.649, 2.932, 10.176], [8.912, 5.29, 10.229], [7.139, 1.879, 12.863], [0.58, 0.2, 6.574], [1.024, 2.833, 13.811], [1.262, 1.297, 7.577], [8.175, 3.65, 8.006], [7.003, 2.709, 5.766], [7.021, 3.156, 10.432], [7.331, 4.475, 12.681], [0.353, 3.848, 6.417], [1.536, 0.612, 9.005], [5.041, 6.431, 7.484], [5.072, 3.299, 12.18], [3.737, 4.37, 6.647], [3.289, 8.362, 11.505], [5.783, 1.675, 6.076], [3.136, 2.977, 6.081], [10.088, 4.475, 12.412], [4.432, 2.27, 5.348], [9.59, 0.528, 12.93], [7.929, 3.869, 6.419], [2.41, 5.601, 10.36], [1.48, 0.144, 10.544], [6.676, 9.743, 8.033], [6.801, 7.912, 6.29], [5.627, 1.62, 7.71], [6.175, 0.134, 5.634], [5.153, 5.88, 12.923], [0.434, 5.36, 7.033], [0.163, 8.031, 6.34], [10.21, 8.509, 9.508], [0.378, 9.432, 10.639], [7.553, 6.783, 13.934], [4.87, 8.469, 11.119], [0.928, 6.899, 7.246], [2.892, 5.455, 8.824], [7.207, 5.324, 6.308], [6.672, 3.176, 12.015], [4.22, 4.567, 12.733], [3.136, 4.83, 11.575], [6.094, 4.073, 15.936], [10.306, 2.947, 18.932], [1.536, 0.539, 22.22], [10.28, 8.644, 24.23], [6.797, 6.939, 20.558], [6.802, 8.197, 18.85], [3.283, 1.955, 22.703], [3.668, 4.177, 14.215], [10.273, 1.657, 20.568], [6.784, 0.586, 24.175], [3.243, 6.972, 20.567], [10.281, 7.204, 22.706], [-0.015, 0.85, 15.43], [4.989, 1.741, 18.663], [8.479, 5.526, 20.086], [5.031, 8.318, 22.416], [5.096, 4.192, 18.632], [1.536, 0.253, 20.079], [6.789, 4.384, 20.462], [5.032, 9.792, 23.805], [8.543, 5.79, 22.221], [3.282, 0.586, 24.176], [8.529, 8.316, 22.419], [3.282, 2.979, 18.859], [1.534, 9.212, 18.502], [8.606, 9.375, 18.539], [6.778, 8.644, 24.233], [5.032, 3.07, 22.413], [6.784, 5.835, 24.175], [5.032, 4.541, 23.804], [1.559, 5.517, 20.112], [9.049, 3.339, 14.547], [10.285, 5.835, 24.18], [3.282, 5.837, 24.178], [3.283, 8.646, 24.231], [8.543, 0.538, 22.221], [1.534, 5.789, 22.221], [10.284, 0.584, 24.178], [10.215, 8.206, 18.791], [10.358, 6.96, 20.387], [8.532, 3.067, 22.418], [3.277, 4.422, 20.345], [10.303, 9.653, 20.303], [1.484, 4.165, 18.573], [1.532, 8.317, 22.42], [1.97, 6.657, 18.389], [3.334, 8.18, 18.917], [3.281, 7.206, 22.705], [6.78, 7.206, 22.706], [1.532, 9.791, 23.806], [4.938, 9.482, 18.214], [8.361, 4.211, 18.476], [1.53, 1.657, 18.667], [5.037, 0.543, 22.22], [10.284, 3.394, 24.228], [8.533, 9.79, 23.805], [6.78, 3.396, 24.229], [1.535, 3.067, 22.416], [1.535, 4.54, 23.805], [8.562, 10.789, 20.069], [3.284, 3.395, 24.23], [6.721, 9.694, 20.203], [5.046, 5.554, 20.116], [6.781, 1.957, 22.705], [8.384, 6.879, 18.561], [10.23, 4.435, 20.333], [8.536, 4.541, 23.805], [5.012, 0.362, 20.078], [6.793, 1.688, 20.553], [6.738, 2.989, 18.978], [10.284, 1.954, 22.704], [5.033, 5.791, 22.219], [3.28, 1.68, 20.56], [5.087, 0.195, 12.693], [6.583, 0.804, 16.797], [1.354, 5.778, 16.553], [8.57, 1.69, 18.605], [3.342, 9.654, 20.284], [0.33, 5.319, 14.779], [3.159, 8.145, 13.114], [8.93, 8.625, 13.047], [9.076, 1.983, 15.956], [7.111, 10.107, 14.453], [10.391, 6.884, 16.91], [3.375, 3.203, 16.749], [7.981, 5.838, 16.231], [5.786, 9.796, 16.205], [0.771, 0.955, 13.484], [2.554, 7.158, 15.706], [1.246, 1.358, 11.549], [5.05, 6.988, 18.665], [6.844, 8.315, 16.705], [2.251, 8.728, 14.688], [4.677, 3.009, 15.453], [10.23, 3.117, 16.865]]}, "run_times": ["melt and quench of 2 cells with the learned potential PET-MAD, 64 runs (166 atoms): 2,461 to 4,590 s each on 4 vCPUs (AMD EPYC, Intel Xeon).", "r²SCAN relaxation, 128 runs (166 atoms): 135 to 1,340 s each on 16 vCPUs (AMD EPYC, Intel Xeon).", "HSE06 single point, 3 runs (166 atoms): 553 to 999 s each on 16 vCPUs (AMD EPYC, Intel Xeon)."]}